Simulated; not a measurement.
{"formula": "NH4K5Zn4Sn5S17", "space_group": "I-4m2", "property": "spin–orbit splittings at the band edges", "method": {"name": "r²SCAN with spin–orbit coupling", "program": "dft", "known_error": "In our tests on 11 semiconductors with no atom heavier than tellurium, r²SCAN's split-off energies were typically 5% under the measured ones (in Carrier and Wei, arXiv:cond-mat/0403409), while its gaps are usually too narrow, and its spin splittings have had only one test against measurement (Sakano et al., arXiv:1205.3005)."}, "notes": ["The bands, and so the gap, were made self-consistent with spin–orbit coupling, with no atom moved.", "Coordinates of k are in the reciprocal axes of the conventional cell.", "The remaining notes are on the crystal's structure and ground state.", "The gap in r²SCAN+rVV10 is typically 20 to 30% too narrow, by our tests."], "values": {"r²SCAN_gap_without_the_coupling_eV": 1.93, "r²SCAN_gap_with_the_coupling_eV": 1.93, "valence_top_at": "near k = (0, 0, 0.5)", "conduction_bottom_at": "Γ", "valence_spin_splitting_meV": 0, "conduction_spin_splitting_meV": 0, "conduction_spin_splitting_coefficient_α_eV_Å": "under 0.05"}, "structure": {"cell": {"a": 13.813, "c": 9.343}, "sites": [["K", "2a", 0, 0, 0], ["K", "8g", 0.2636, 0.2636, 0], ["Zn", "8i", 0.1386, 0, 0.3583], ["Sn", "2c", 0, 0.5, 0.25], ["Sn", "8i", 0.224, 0, 0.7285], ["N", "2d", 0, 0.5, 0.75], ["H", "8i", 0.44, 0, 0.1855], ["S", "2b", 0, 0, 0.5], ["S", "8i", 0.2825, 0, 0.4886], ["S", "8i", 0.3585, 0, 0.9022], ["S", "16j", 0.1363, 0.1428, 0.7872]], "relaxed_in": "r²SCAN+rVV10", "starting_structure": "a measured one from the Crystallography Open Database"}, "ground_state": {"method": "r²SCAN+rVV10", "program": "dft", "energy_above_hull_meV_per_atom": 17, "magnetic_order": "none"}, "notes_on_the_results": {"notes": ["Without the coupling, neither edge is a threefold level that lies clear of the other bands, so no split-off energy is given.", "Spins at the valence edge: the band's two branches lie within 1 meV of each other. The edge is a valley away from the k-points at which time reversal makes them meet, so it has no linear coefficient.", "Spins at the conduction edge: the band's two branches lie within 1 meV of each other. Near Γ they have no splitting that is linear in k, or one with a coefficient under 0.05 eV Å. The fit gives about 0.015, which is too small to be resolved here."]}, "run_times": {"this_property": ["r²SCAN single point (36 atoms, 3×3×3 k-mesh): 40 s on 4 vCPUs (AMD EPYC).", "r²SCAN single point (36 atoms, 45 k-points): 15 s on 16 vCPUs (AMD EPYC).", "r²SCAN single point with band energies, 2 runs (36 atoms, 3×3×3 k-mesh): 18 s (bands at 9 k-points) and 43 s (bands at 35 k-points) on 16 vCPUs (AMD EPYC).", "r²SCAN+SOC single point with band energies (36 atoms, 3×3×3 k-mesh, with a search for the band edges over many further k-points): 2.9 min on 16 vCPUs (AMD EPYC).", "Together these used 69 vCPU-minutes."]}}